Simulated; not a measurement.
{"formula": "CrRh2Se4", "space_group": "C2/m", "property": "surface energy and work function", "of": {"face": "(0 0 1)", "termination": "half a plane of Se, with half a plane of Cr at 0.17 Å, half a plane of Se at 0.34 Å and Rh at 1.72 Å beneath it as cut"}, "method": {"name": "r²SCAN on a slab", "program": "dft", "known_error": "In our r²SCAN tests on four faces of Fe and Ni, work functions were 0.25 to 1.0 eV too low, and Fe's mean surface energy matched measurement; other magnets' are untested."}, "notes": ["The slab was started in the crystal's magnetic order, and no other was tried at the face.", "The surface stress is rough: in our test on one face of a metal, it went from 0.8 to 1.9 N/m with the mesh and the thickness.", "The moments are sizes, for each element's outermost atoms, however deep those lie. Each is within a sphere whose radius is about 0.4 of its atom's shortest bond, so a change in that bond at the face changes the value by that alone.", "The cut isn't flat, but goes round some atoms.", "The cut breaks 12.6 Rh–Se (2.57 to 2.61 Å), 4.2 Cr–Rh (2.91 Å) and 4.2 Cr–Se (2.63 Å) bonds per nm², for the two new faces together.", "The slab is bare and stoichiometric. A learned potential (PET-OMat) chose its cut and starting positions, from which r²SCAN relaxed it. A reconstruction may have been missed, and no other thickness was tried.", "The remaining notes are on the crystal's structure and ground state.", "Without a U, r²SCAN can turn an insulating sulfide or selenide with moments into a metal, as r²SCAN did GaV₄S₈ in our tests, though most such metals had no gap in HSE06 either.", "r²SCAN can give a metal moments that are too large, or that the real one lacks, and can choose the wrong order."], "values": {"surface_energy_J_per_m2": 0.73, "work_function_eV": 5.12, "tensile_surface_stress_averaged_over_directions_N_per_m": 0.7, "outer_atoms_move_out_from_slab_middle_A": {"Se": -0.05}, "moment_within_spheres_of_topmost_atoms_μB": {"Cr": 3.15}, "their_moment_within_spheres_in_the_crystal_μB": {"Cr": 3.29}}, "structure": {"cell": {"a": 12.884, "b": 3.685, "c": 6.503, "beta": 119.03}, "sites": [["Cr", "2a", 0, 0, 0], ["Rh", "4i", 0.2582, 0, 0.2723], ["Se", "4i", 0.1315, 0, 0.4614], ["Se", "4i", 0.3672, 0, 0.0299]], "relaxed_in": "r²SCAN", "starting_structure": "a calculated one from the Materials Project", "slab": {"atoms": 28, "thickness_A": 11.4, "surface_cell": {"a": 3.68, "b": 12.88, "gamma": 90.0}}}, "ground_state": {"method": "r²SCAN", "program": "dft", "energy_above_hull_meV_per_atom": 42, "magnetic_order": "antiferromagnetic"}, "run_times": {"this_property": ["The learned potential PET-OMat, first guess at the structure, which DFT may not use (14 atoms): 9 s on 4 vCPUs (AMD EPYC).", "The learned potential PET-OMat, screening and relaxations of candidate slabs, 3 runs (at most 96 atoms): from 49 s (1 face) to 4.9 min (16 faces) on 16 vCPUs, summing to 7.0 min.", "r²SCAN relaxation in a fixed cell, 3 runs (spin-polarised, cell with vacuum): from 73 s (14 atoms, 60 k-points, 5 steps) to 2.7 min (28 atoms, 30 k-points, 6 steps) on 16 vCPUs (AMD EPYC), summing to 5.6 min.", "r²SCAN single point, 6 runs (spin-polarised): from 75 s (14 atoms, 120 k-points, cell with vacuum) to 3.8 min (28 atoms, 480 k-points) on 16 vCPUs (AMD EPYC), summing to 14 min.", "Together these used 7.0 vCPU-hours.", "These runs were for 3 cuts of its faces together."]}}